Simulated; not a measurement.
{"formula": "VPt12Sn3", "space_group": "P4/mmm", "property": "orbital make-up of the electronic states", "method": {"name": "r²SCAN, with Löwdin's projections of the states", "program": "our DFT code", "known_error": "In our tests on 61 crystals, our DFT code and VASP agreed within 0.05 eV on a centre and 1 point on a share nine times in ten, but another choice of orbitals often changes a share by 10 to 60% of itself, and typically moves a centre by 0.1 eV, or by 0.3 for an early metal's d and 0.7 for a metal's p."}, "notes": ["Our DFT code projects the states on free atoms' orbitals, made orthogonal by Löwdin's method, and our own script averages over energy, so counts and shares are approximate.", "A shell's centre is the mean energy of the middle 80% of its filled states, over all its element's atoms, and its marks are the means around their 10% and 90% points. Its count includes its share of the bonds, so a formally empty shell has one too.", "Energies are from the Fermi level, and states are counted down to −12 eV, or −17 for V 3d, Sn 5s and Sn 5p. A shell may have gaps between its marks, so its centre is a mean and needn't be a level. Weight in a distant band can pull a mark far out, and the centre too.", "Densities of states are of both spins, and are converged to about 5%, except beside narrow peaks and in dips. Those at the Fermi level are averaged over about 0.1 eV, so beside a steep edge they take in its tail.", "The rest of the states lies in shells that aren't named, such as most elements' outer s, or in no orbital, as between the atoms. Most metals' empty p shells aren't projected on, so their neighbours' counts and shares take in part of that weight.", "These states are calculated without spin–orbit coupling, which would split Pt 5d and Sn 5p.", "The remaining notes are on the crystal's structure and ground state.", "r²SCAN can give a metal moments that are too large, or that the real one lacks, and can choose the wrong order."], "caution": "The crystal's structure or ground state is in some doubt; see the notes after the results.", "values": {"filled_shells": {"V 3d": {"electrons_per_atom": 3.7, "centre_eV": -2.47, "lower_mark_eV": -5.7, "upper_mark_eV": -0.5}, "Pt 5d": {"electrons_per_atom": 9.0, "centre_eV": -3.64, "lower_mark_eV": -6.1, "upper_mark_eV": -1.3}, "Sn 5s": {"electrons_per_atom": 1.4, "centre_eV": -8.41, "lower_mark_eV": -10.9, "upper_mark_eV": -1.5}, "Sn 5p": {"electrons_per_atom": 2.5, "centre_eV": -5.53, "lower_mark_eV": -8.0, "upper_mark_eV": -2.2}}, "states_at_the_fermi_level_per_eV_per_atom": 0.38, "mean_states_per_eV_per_atom_in_ranges_from_the_fermi_level": {"−1.5 to 0 eV": 0.64, "−0.3 to 0 eV": 0.42, "0 to 0.3 eV": 0.36, "0 to 1.5 eV": 0.57}, "shares_at_the_fermi_level_percent": {"Pt 5d": 84, "V 3d": 10, "Sn 5p": 4, "the rest": 2}, "states_at_the_fermi_level_per_eV_per_atom_of_its_element": {"V 3d": 0.62, "Pt 5d": 0.43, "Sn 5s": 0.004, "Sn 5p": 0.085}}, "structure": {"cell": {"a": 3.99, "c": 16.015}, "sites": [["V", "1a", 0, 0, 0], ["Pt", "1c", 0.5, 0.5, 0], ["Pt", "1d", 0.5, 0.5, 0.5], ["Pt", "2h", 0.5, 0.5, 0.2458], ["Pt", "4i", 0, 0.5, 0.1171], ["Pt", "4i", 0, 0.5, 0.3729], ["Sn", "1b", 0, 0, 0.5], ["Sn", "2g", 0, 0, 0.2458]], "relaxed_in": "r²SCAN", "starting_structure": "a calculated one from the Alexandria database"}, "ground_state": {"method": "r²SCAN", "program": "our DFT code", "energy_above_hull_meV_per_atom": 4, "magnetic_order": "ferromagnetic", "kind_of_order_is_decided_in_this_method": false}, "notes_on_the_results": {"notes": ["Within 1.5 eV of the Fermi level the density of states, per eV and atom and averaged over about 0.1 eV, is highest (1.25) at the lower end of that range. Within 1.5 eV of the Fermi level it is lowest (0.34) at +0.20 eV.", "The remaining notes are on the crystal's structure and ground state.", "The magnetic order is undecided, since the lowest states are too close to rank with confidence."]}, "run_times": {"this_property": ["Our DFT code, r²SCAN single point with density of states (16 atoms, 243 k-points, 1,156-point k-mesh for the density of states, spin-polarised): 63 s on 16 vCPUs (AMD EPYC)."]}}